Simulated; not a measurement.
{"material": "amorphous C₄₈H₂₇B₂₅ at 2.213 g/cm³", "nominal_atomic_percent": {"B": 25.0, "C": 48.0, "H": 27.0}, "how_its_cells_were_made": "Learned potentials (NEPs) cooled 6 melts of about 123 atoms (starting temperature 3500 to 4000 K) at 33 to 560 K/ps, at the stated density. Of several coolings of each, the amorphous one of lowest energy was annealed by the learned potential PET-MAD. The amorphous ones were 6 from NEP89. VASP, in r²SCAN+rVV10 without spin, then relaxed each glass's atoms at 0 K. Springs hindered gas molecules from forming while it was hot. The density is an input. So fast a quench leaves far more dangling bonds than a real film has, and the composition may really crystallise or unmix.", "cell": "Number 4 of 6. One cell's values scatter about the glass's.", "atoms_in_the_cell": {"B": 31, "C": 59, "H": 33}, "structure": {"method": "A learned potential's quench, last relaxed in r²SCAN+rVV10 by our DFT code.", "cubic_cell_side_angstrom": 9.315, "positions_angstrom": {"B": [[6.01, 8.37, 7.76], [3.59, 6.6, 0.21], [0.18, 2.45, 7.73], [3.85, 6.69, 6.72], [6.92, 0.01, 5.31], [5.38, 0.54, 0.73], [0.01, 5.73, 3.61], [7.55, 4.57, 4.5], [5.88, 2.57, 5.09], [7.55, 0.86, 6.73], [6.85, 7.45, 3.61], [1.63, 0.05, 8.6], [5.11, 3.2, 6.54], [6.27, 4.16, 5.64], [1.63, 5.18, 8.91], [8.31, 7.56, 6.79], [6.45, 6.34, 7.77], [1.95, 5.36, 6.48], [4.37, 0.94, 7.22], [5.21, 5.25, 4.7], [5.02, 4.34, 0.27], [8.99, 5.14, 7.25], [0.92, 7.31, 7.9], [0.45, 0.63, 6.02], [8.74, 3.3, 1.52], [3.62, 3.81, 5.65], [8.36, 0.05, 1.66], [0.9, 4.42, 4.55], [3.95, 3.95, 2.24], [5.79, 7.43, 1.0], [3.72, 7.96, 2.54]], "C": [[4.27, 5.41, 8.69], [6.12, 3.94, 4.07], [1.02, 5.83, 7.62], [0.68, 5.52, 2.23], [2.01, 8.41, 7.44], [9.01, 1.05, 7.3], [5.93, 2.37, 2.15], [6.93, 7.16, 2.1], [1.27, 3.14, 2.6], [8.11, 7.82, 1.38], [4.48, 8.87, 7.95], [2.13, 8.58, 4.84], [7.94, 7.64, 9.28], [3.12, 4.84, 3.21], [5.2, 2.88, 9.14], [2.02, 7.7, 2.5], [2.14, 6.28, 0.49], [8.81, 4.19, 3.95], [1.11, 3.9, 5.96], [1.29, 8.6, 6.01], [3.97, 0.04, 3.34], [5.09, 4.72, 6.41], [8.79, 0.9, 0.45], [3.67, 5.03, 4.63], [3.42, 7.96, 7.41], [3.49, 9.2, 4.8], [0.12, 7.64, 5.69], [4.28, 7.75, 1.02], [4.27, 2.37, 5.17], [5.34, 4.65, 1.73], [5.58, 2.01, 0.84], [5.02, 5.8, 7.37], [4.13, 9.08, 0.2], [0.01, 0.22, 8.55], [1.57, 6.57, 1.7], [7.47, 8.81, 4.02], [2.38, 3.7, 6.53], [0.56, 1.44, 4.71], [1.49, 7.81, 3.85], [1.68, 4.5, 3.15], [9.09, 4.8, 1.2], [9.05, 3.01, 2.98], [7.23, 5.64, 5.56], [3.02, 6.06, 5.56], [9.18, 3.66, 6.81], [2.77, 0.52, 0.25], [7.08, 8.63, 6.71], [8.72, 1.73, 3.76], [8.94, 8.02, 8.35], [8.54, 2.24, 0.42], [5.07, 2.28, 7.78], [5.82, 3.65, 2.66], [7.73, 6.02, 6.9], [3.69, 1.11, 5.79], [6.58, 7.35, 8.95], [6.22, 6.51, 4.77], [8.35, 0.37, 3.16], [0.37, 7.05, 4.43], [6.73, 1.45, 5.63]], "H": [[1.48, 3.08, 1.52], [4.14, 8.4, 5.2], [2.48, 0.76, 1.27], [2.42, 3.19, 7.48], [8.14, 5.34, 1.13], [9.1, 7.46, 1.69], [2.68, 1.39, 6.13], [4.21, 7.13, 3.27], [3.45, 4.8, 8.3], [0.0, 9.1, 3.18], [3.53, 2.98, 1.74], [5.78, 7.24, 5.46], [6.29, 9.22, 1.2], [1.86, 4.03, 9.08], [5.04, 0.24, 3.39], [6.06, 1.76, 7.65], [7.86, 2.03, 4.35], [8.29, 2.69, 8.73], [1.35, 1.03, 4.09], [6.25, 1.58, 2.82], [3.96, 2.53, 4.12], [1.85, 2.34, 3.04], [1.15, 2.44, 8.42], [2.97, 1.53, 9.15], [8.37, 3.34, 6.16], [2.6, 6.89, 5.01], [7.06, 6.08, 2.0], [5.25, 5.64, 2.16], [3.51, 0.94, 2.9], [3.27, 5.83, 2.78], [1.8, 8.61, 1.93], [0.98, 2.39, 5.03], [0.12, 4.87, 0.16]]}}, "density": {"method": "It's an input.", "g_per_cm3": 2.21}, "pressure": {"method": "The static pressure at that density, in r²SCAN+rVV10 by our DFT code.", "known_error": "It was within 1.5 GPa of VASP's in 19 films. It depends on the quench, and isn't a prediction of a deposited film's stress.", "caution": "Some of these results are doubtful; see the notes after them.", "gpa": 10.4, "notes_on_the_results": {"caution": ["At this density the quenched network is strongly compressed, so the values below aren't those of a film that is free of stress."]}}, "thermal_conductivity": {"method": "Calculated by the harmonic theory of Allen and Feldman, in r²SCAN+rVV10 without spin, by our plane-wave PAW DFT code. That relaxed the cell's atoms again at its volume, to 0.003 eV/Å, and found its force constants by perturbation theory, at 500 eV and the k-point (¼, ¼, ¼). They were interpolated to 4×4×4 wavevectors. The long-ranged forces of the Born charges are left out in this cell, where the filled and empty levels at that k-point, which may be a defect's, lie within 0.5 eV, and the levels there are smeared by 0.05 eV. A mode's diffusivity sums its couplings to the others by the heat flux, and we gave that sum's delta function a Gaussian's standard deviation of 2.4 meV, which is four spacings of the lower half of the modes. The modes have Bose–Einstein statistics, and the structure is frozen at every temperature. Anharmonicity, the long free paths of sound waves, any electrons' heat and a film's interfaces are left out.", "known_error": "It failed its check, and can read far too low. For 17 films of silicon nitride, silicon and carbon at room temperature, it gave a median 0.7 of the measured value, and 0.4 to 1.0 for eight in ten. It told them apart no better than one constant does. Hydrogenated silicon came out at a third of the measured value, and a bulk diamond-like carbon at under a tenth. Three carbon films read 0.8 to 1.5 at room temperature, and 0.4 to 0.9 at 100 K.", "cautions": ["Some of these results are doubtful; see the notes after them."], "at_300_k_w_per_m_k": 1.45, "along_x_y_and_z_at_300_k_w_per_m_k": [1.26, 1.48, 1.61], "by_temperature_w_per_m_k": {"100 K": 0.425, "150 K": 0.738, "200 K": 1.02, "250 K": 1.26, "300 K": 1.45, "400 K": 1.73, "500 K": 1.92, "600 K": 2.04}, "notes_on_the_results": {"cautions": ["In this cell, halving or doubling the Gaussian changes the value at 100 K by 21%."]}}, "run_times": ["r²SCAN+rVV10 relaxation, perturbation theory and Allen–Feldman sums in our DFT code (123 atoms): 419 s on 16 vCPUs (AMD EPYC)."]}